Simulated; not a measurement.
{"property": "migration barrier, by several methods", "host": "ZnTe", "host_structure": "zinc-blende", "defect": "interstitial V", "charge": 0, "unpaired_electrons": 3, "definition": "The highest point of the lowest path that was found on which the guest can travel without end in at least one direction, counted from the defect's lowest form (a form is a relaxed local minimum), at a fixed charge and spin. As for diffusion in equilibrium, the path needn't pass through that form, though a guest that starts there has to get out of it first. The guest may take a host atom's site while that atom stays beside it (within 3.3 Å for the lowest form, unless the path has a lower one, and about 4.7 Å on the way, or 0.3 Å more in the larger cell). It leaves out the energy to form the defect, and any trapping at others. That path is r²SCAN's, for travel in all three dimensions. A rough first look in r²SCAN tried the charges +4, +3, +2, +1 and 0, and set aside +4 and +3, for which it had no lowest form that held its carriers. This one was taken as the lowest of the rest over part of the gap. It needn't be the stable one at a given Fermi level.", "in_every_method": "The structures are r²SCAN's, in fixed supercells on the host's r²SCAN lattice, and the other methods' values are at those. A method shares the doubts of those that it builds on. There is no zero-point, thermal or spin–orbit term, and the two functionals have no added dispersion term. The number of unpaired electrons is held.", "check_against_measurements": "Only the two functionals were set against measurements of anything like this defect. The search can miss a lower form or path, which no later method would mend, and a measured barrier can include trapping or be along a harder direction.", "methods": [{"method": "r²SCAN", "program": "dft", "how": "Plane-wave PAW DFT, on the host's r²SCAN lattice, with the supercell fixed and all atoms free. Forms were relaxed from many starts and joined by climbing-image elastic bands, in r²SCAN at 420 eV, in 64 sites with 2×2×2 k-points. The search then went on from its low forms and hops in 128 sites with one mean-value k-point. In all it took 197 relaxations and 94 bands in r²SCAN. r²SCAN's barrier is from single points on the deciding structures, at 520 eV with 2×2×2 k-points. Those runs were made earlier, and aren't among the times below.", "known_error": "It missed 10 loosely measured barriers of interstitials, most in nitrides, by 0.43 eV on average (at worst 1.15 too low).", "doubts": ["Some of these results are doubtful; see the notes after them."], "barrier_eV": 0.88, "notes_on_the_results": {"doubts": ["The search reached its limit of time before it had tried every likely hop, so a lower path is likelier than usual.", "In r²SCAN, at the highest saddle, a mostly filled level lies 0.31 eV above the host's conduction edge, so with that method's gap the defect may not hold this charge there.", "If the spin changes on the way, to 5 unpaired electrons, the barrier in r²SCAN could be as low as 0.73 eV. The crossing between the spins wasn't calculated.", "If the spin changes on the way, to 5 unpaired electrons, the barrier in HSE06 could be as low as 0.82 eV. The crossing between the spins wasn't calculated. That was in the earlier runs, in which HSE06 also relaxed the structures."]}}, {"method": "HSE06", "program": "dft", "how": "r²SCAN's value, plus the change from r²SCAN to HSE06 in self-consistent single points, in 64 sites at 520 eV with 2×2×2 k-points.", "known_error": "With its own structures it did about as well as r²SCAN on those.", "barrier_eV": 0.96}, {"method": "RPA+ on r²SCAN's orbitals", "program": "dft", "how": "r²SCAN's value, plus the change from r²SCAN to exact exchange with random-phase correlation and a local short-range correction, evaluated once on r²SCAN's orbitals. That is for the whole cell of 64 sites at 500 eV, without the cores' correlation, at the one k-point (½, ½, 0).", "known_error": "It wasn't checked on this sort of defect, and was no nearer than r²SCAN to other guests' measured barriers. Another k-point moved its change by up to 0.24 eV in a test with a small gap, and by 0.03 or less in four others.", "doubts": ["Some of these results are doubtful; see the notes after them."], "barrier_eV": 0.9, "each_run_with_its_scf": ["65.8 minutes on 60 vCPUs, with 40 GiB", "63.7 minutes on 60 vCPUs, with 40 GiB"], "notes_on_the_results": {"doubts": ["r²SCAN's gap at that k-point is only 0.41 eV in one structure, and the RPA is unsure at small gaps."]}}, {"method": "RPA+ on HSE06's orbitals", "program": "dft", "how": "HSE06's value, plus the change from HSE06 to exact exchange with random-phase correlation and a local short-range correction, evaluated once on HSE06's orbitals. That is for the whole cell of 64 sites at 500 eV, without the cores' correlation, at the one k-point (½, ½, 0).", "known_error": "It wasn't checked on this sort of defect, and was no nearer than r²SCAN to other guests' measured barriers. Other k-points moved its change by up to 0.05 eV in five hops in Si and Ge.", "barrier_eV": 1.0, "each_run_with_its_scf": ["71.5 minutes on 60 vCPUs, with 57 GiB", "96.7 minutes on 60 vCPUs, with 57 GiB"]}, {"method": "CCSD(T) embedded in RPA+", "program": "dft", "how": "The value in RPA+ on HSE06's orbitals, plus the change when coupled cluster with singles, doubles and perturbative triples replaces it for a region around the defect, in the same cell and at the same k-point. It keeps about 8 to 11 virtual natural orbitals for each occupied one, with an MP2 correction for more. The rest of the crystal stays in RPA+.", "known_error": "It wasn't checked on this sort of defect, and was no nearer than r²SCAN to other guests' measured barriers. A larger region or more virtual orbitals moved it by up to 0.03 eV in five simple closed-shell hops.", "why_null": "It wasn't run, since a region of whole shells, with all the nearest neighbours of the atoms that change, would have over about 33 occupied orbitals, the limit that was set for these machines' memory.", "barrier_eV": null}], "structures": {"about": "r²SCAN's places in the smaller cell, in Å, of the atoms near the change, at the minimum and then at the saddle, where like atoms are paired by nearness. The saddle needn't lie beside the minimum, so the arrows needn't show a single hop, and an atom's periodic image may be nearer to the guest than the place that is shown.", "unit_cell_ang": [[6.114, 0.0, 0.0], [0.0, 6.114, 0.0], [0.0, 0.0, 6.114]], "supercell_ang": [[0.0, 0.0, 12.228], [12.228, 0.0, 0.0], [0.0, 12.228, 0.0]], "atoms": ["V 0.00 0.00 0.00 → -1.53 1.33 -1.26", "Zn 1.50 -1.47 -1.41 → 0.02 -0.09 0.28", "Te 1.48 -1.43 1.83 → 1.52 -1.50 1.80", "Te -1.78 -1.56 -1.37 → -1.64 -1.57 -1.37", "Te 1.58 1.79 -1.34 → 1.45 1.65 -1.33", "Zn 3.04 0.23 -2.90 → 2.98 0.11 -2.86", "Zn -0.20 -3.02 -2.91 → -0.04 -3.00 -2.89", "Zn -3.19 0.10 -2.86 → -3.21 -0.08 -2.93", "Zn 3.02 -2.98 0.34 → 3.04 -2.97 0.19", "Te -1.55 1.58 1.67 → -1.61 1.65 1.71", "Zn -0.06 3.20 -2.85 → -0.06 3.26 -2.82", "Zn -3.10 3.13 0.24 → -3.10 3.26 0.21", "Te 1.45 -1.42 -4.40 → 1.47 -1.43 -4.38", "Te 4.52 -1.42 -1.32 → 4.52 -1.39 -1.32", "Te 1.45 -4.49 -1.31 → 1.50 -4.48 -1.33", "Te -1.60 1.63 -4.34 → -1.60 1.61 -4.31", "Te -4.67 1.64 -1.31 → -4.59 1.61 -1.32"]}, "run_times": ["r²SCAN single point, in the DFT code, 2 runs (65 atoms): 105 to 110 s each on 16 vCPUs (AMD EPYC).", "HSE06 single point, in the DFT code, 2 runs (65 atoms): 492 to 857 s each on 16 vCPUs (AMD EPYC).", "HSE06 single point, in the DFT code, 2 runs (65 atoms): 452 to 531 s each on 60 vCPUs (Intel Xeon).", "RPA+ single point on r²SCAN's orbitals, in the DFT code, 2 runs (65 atoms): 3,821 to 3,952 s each on 60 vCPUs (Intel Xeon).", "RPA+ single point on HSE06's orbitals, in the DFT code, 2 runs (65 atoms): 4,293 to 5,805 s each on 60 vCPUs (AMD EPYC, Intel Xeon)."]}